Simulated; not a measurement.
{"formula": "BaYAgSe3", "space_group": "Cmcm", "property": "point defect", "of": {"defect": "N on Se's site", "site": ["Se", "4c", 0, 0.0787, 0.25]}, "method": {"name": "DD-RSH-CAM supercell at one k-point, with the atoms held where r²SCAN+rVV10 left them after a search in PBEsol, and corrected for its size", "program": "VASP 6.6.1, with our DFT code for the band gap and the permittivities, and pydefect 0.10.1 for the correction", "known_error": "Four deep acceptors' levels were 0.4 to 1.2 eV deeper than measured."}, "notes": ["Charges from +3 to −1 were calculated, in a supercell of 48 atoms whose images lie 9.5 Å apart. There, at one mean-value k-point, away from Γ, VASP relaxed 15 defect structures with PBEsol, and then, with r²SCAN+rVV10, the best at each charge that the defect held. A relaxation stops, often at its first step in the second functional, once it is predicted to gain under 4 meV more in the first or 8 meV in the second, and that gain is counted. One that runs out of steps may have up to 50 meV left. The size correction (after Kumagai and Oba) uses a static permittivity of 12.8 to 16.5 by axis. Of two sites it is on the one that is lowest at a charge of −1, by 0.28 eV in PBEsol. Its other charges were started only there, and on another site its levels may differ.", "Only the nearest neighbours are listed, so longer bonds may be left out.", "The remaining notes are on the crystal's structure and ground state.", "r²SCAN+rVV10 puts Cu's and Ag's filled d levels too high, so such a compound's gap is typically 0.6 to 1.1 eV too narrow, and can close."], "caution": "Some of these results are doubtful; see the notes after them.", "structure": {"cell": {"a": 4.253, "b": 14.098, "c": 10.678}, "sites": [["Ag", "4c", 0, 0.4682, 0.25], ["Ba", "4c", 0, 0.7503, 0.25], ["Y", "4a", 0, 0, 0], ["Se", "4c", 0, 0.0787, 0.25], ["Se", "8f", 0, 0.3629, 0.0494]], "relaxed_in": "r²SCAN+rVV10", "starting_structure": "a measured one from the Crystallography Open Database"}, "values": {"host_band_gap_eV": 2.39, "stable_charges": [2, -1], "further_charges_may_be_stable": true, "transition_levels": [{"charges": "+2/-1", "above_valence_band_eV": 0.38, "below_conduction_band_eV": 2.01}]}, "ground_state": {"method": "r²SCAN+rVV10", "program": "our DFT code", "energy_above_hull_meV_per_atom": 0, "magnetic_order": "none"}, "notes_on_the_results": {"notes": ["VASP then ran DD-RSH-CAM on six of the defect's structures and on the perfect cell, with the atoms held. Those are the states that were stable in r²SCAN or might become so, and the hybrid hasn't tested any other charge. The valence-band top is the perfect cell's highest level, moved by r²SCAN's step from its k-point to the true top, and the gap of 2.4 eV is DD-RSH-CAM's by our DFT code. DD-RSH-CAM's share of exact exchange falls from 100% at short range to 15% at long range, which is the inverse of the crystal's electronic permittivity, and is half way between at 0.4 Å.", "As the Fermi level rises through the gap, the defect's charge goes from +2 to −1. (+2/−1) lies 0.38 eV above the valence-band top and 2.01 eV below the conduction-band bottom. It takes more than one electron at once (negative U), and there the charge +1 lies 0.07 eV higher and 0 lies 0.35 eV higher by a hydrogen-like estimate.", "Counting from the valence-band top, the study from r²SCAN+rVV10's energies, in HSE06's gap of 2.1 eV, has (0/−1) shallow, about 0.031 eV from the valence-band top by a hydrogen-like model.", "At a charge of −1, it has 2 Y at 2.28 Å, 2 Ag at 2.40 Å and 2 Ba at 3.10 to 3.21 Å, where Se had 2 Ag at 2.64 Å, 2 Y at 2.89 Å and 2 Ba at 3.22 Å. At a charge of +2, with one unpaired electron and 59% of the atoms' spin on one N, it has 1 Se at 1.89 Å, 1 Ag at 2.18 Å, 1 Y at 2.26 Å and 1 Ba at 2.92 Å, where Se had 2 Ag at 2.64 Å, 2 Y at 2.89 Å and 2 Ba at 3.22 Å (of which 1 Ag is now 4.06 Å away, 1 Ba is now 4.06 Å away and 1 Y is now 4.69 Å away), and lies 1.8 Å off the site.", "At a charge of +2, DD-RSH-CAM leaves a force of 0.9 eV/Å, net of any in the perfect cell, on an atom, so that state might gain up to some tenths of an eV by relaxing.", "A charge of 0 came out stable in r²SCAN, and here its energy is only an estimate, so the level that skips it may be false."]}, "run_times": {"this_property": ["Our DFT code, r²SCAN DFPT permittivity and Born charges with their ground state (12 atoms, 81 k-points, further k-points of its own for the field's response): 58 s on 16 vCPUs (AMD EPYC).", "Our DFT code, RPA@r²SCAN dielectric matrix at one q-point with its ground state (12 atoms, 3 k-points, 1,335 empty bands, 150 eV screening cutoff): 35 s on 16 vCPUs (AMD EPYC).", "Our DFT code, DD-RSH-CAM single point (12 atoms, 48 k-points): 3.0 min on 16 vCPUs (AMD EPYC).", "Our DFT code, r²SCAN single point, 2 runs (12 atoms): 15 s (48 k-points) and 25 s (144 k-points) on 4 vCPUs (AMD EPYC).", "Our DFT code, r²SCAN single point with band energies (12 atoms, 48 k-points, bands at 52 k-points): 10 s on 16 vCPUs (AMD EPYC).", "Our DFT code, r²SCAN single point with band energies, 2 runs (12 atoms): 11 s (48 k-points, bands at 8 k-points) and 13 s (81 k-points, bands at 4 k-points) on 4 vCPUs (AMD EPYC).", "Our DFT code, HSE06 single point (12 atoms, 48 k-points): 1.8 min on 16 vCPUs (AMD EPYC).", "Our DFT code, r²SCAN DFPT Γ-point phonons, permittivity and Born charges with their ground state (12 atoms, 81 k-points, further k-points of its own for the field's response): 76 s on 16 vCPUs (AMD EPYC).", "pydefect, finite-size charge corrections, 20 runs: 2 to 3 s each on 4 vCPUs, summing to 45 s.", "Its runs, timed or not, include those on the perfect crystal, and the semilocal search for the defect's structures."]}}